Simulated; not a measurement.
{"capacitor": "A film of polar (Pca2₁) ZrO₂ (001), 8 cation planes thick, at the polar bulk's lattice, between W(110) electrodes, with 1/2 F added for each outermost cation at the top face", "model": "It's a periodic stack at 0 K, which starts as one domain with abrupt, coherent interfaces, though the search may move their outermost anions. One slab of the electrode joins the film's top to the next image's bottom, which shorts the capacitor. The cell's area is 80.0 Å², each plane has 6 of the film's cations, and the electrodes are strained onto it. Unless a change is named, the film starts stoichiometric, with each face ending in half of a plane of O, one for each outermost cation. Polarisation is counted from the cubic fluorite's, with every O kept between its two planes of cations.", "method": "Plane-wave PAW DFT in VASP 6.6.1 at 520 eV, with 2 irreducible k-points, Gaussian smearing of 0.15 eV and no spin. For each face the learned potential PET-MAD proposed structures, from a basin-hopping search of the registry and the outermost atoms' places, at one orientation of the electrode. Where it found several low ones, they were ranked by three DFT steps each, in a film of 6 cation planes whose middle was held as in the bulk. The whole stack's atoms and its third cell vector were then relaxed in r²SCAN+rVV10, with PET-MAD proposing the steps. Every other method is a single point on that structure. A barrier is the distance from the Fermi level to the film's band edge, extrapolated to its outermost cations along the straight line of the electrostatic potential at its middle's atoms, whose slope is the field. In a polar (001) fluorite that line is fitted with a tail from each face, which falls to 31% a plane, so its field is the one that the middle would have without the faces' distortions. r²SCAN+rVV10's edges are those of a crystal that repeats the film's middle, on a Γ-centred mesh and without spin–orbit coupling. Each other method's edges are those, moved by its difference from r²SCAN+rVV10 in the bulk. r²SCAN+rVV10, PBEsol, LDA and RPBE, whose gaps are too small, are each self-consistent in the whole stack, as is TASK, whose gap is wider. The values with HSE06's edges keep r²SCAN+rVV10's potential and Fermi level in the stack. The polarisation is the Berry phase of the crystal that repeats the middle, and the displacement field adds the electrons' response to the film's field, by PBEsol's optical permittivity. A layer's offset is null where it lacks a fifth or more of the bulk's anions. A contact is a pair within 1.2 times the sum of its covalent radii, and isn't a bond where anions lie between two metals.", "known_errors": "These ideal interfaces miss our marks against measured ones, which are rough, oxidised and full of defects. Our 52 barriers with HSE06's edges are a mean of 0.6 eV (28%) off, counting three that we couldn't calculate as wholly wrong, and their changes between electrodes 0.47 eV (94%), with 71% of signs right. In GaN the Fermi level always came out too near the valence band, by up to 1.2 eV. In our own tests, HSE06 in the whole stack differed from its edges alone by a mean of 0.15 eV, and by up to 0.7 (25%). An electrode twice as thick moved two stacks' barriers by up to 0.07 eV (3%), and Quantum ESPRESSO matched VASP's PBEsol barriers to a mean of 0.01 eV (under 1%). The barriers' changes on switching also miss our mark. Eight are a mean of 0.7 eV (130%) from measured ones, which is worse than guessing no change. SrRuO₃'s screening length on BaTiO₃ is 2.1 and 3.4 times two measured ones. An electrode twice as thick moved two stacks' changes by 0.05 eV (14 and 10%). The four built-in voltages that we checked against measurements were a mean of 1.3 V (about 190%) off, and two had the wrong sign. These energies have no measured values to be checked against. Faces of nearly the same energy can have very different barriers, and the search can miss a lower one. Between HfO₂, Hf₀.₅Zr₀.₅O₂ and ZrO₂ on one electrode, beyond the usual shift between those films, 30% of the barriers differed by over 0.25 eV (14% of their mean), and the worst by 2.5 eV, which can reverse the change on switching. So such a difference may come from the face that was found, and not from the film or electrode.", "numerical_checks": {"polarised_upwards": "The relaxation took 7 DFT points, and left a largest force of 0.024 eV/Å. With the faces' tails fitted, r²SCAN+rVV10's voltage across the film, as the top's barrier less the bottom's, is 0.16 V, where a plain line gives -0.02. A single point with spin ended with no moment over 0.05 µB. A finer k-mesh moves PBEsol's barriers by up to 0.009 eV (0.2% of its gap), and the voltage across the film from 0.162 to 0.175 V (by 8%).", "polarised_downwards": "The relaxation took 6 DFT points, and left a largest force of 0.030 eV/Å. With the faces' tails fitted, r²SCAN+rVV10's voltage across the film, as the top's barrier less the bottom's, is -0.59 V, where a plain line gives -0.40. A single point with spin ended with no moment over 0.05 µB. A finer k-mesh moves PBEsol's barriers by up to 0.012 eV (0.3% of its gap), and the voltage across the film from -0.543 to -0.551 V (by 1%)."}, "the_film's_bulk": {"lattice": "stress-free", "atoms_in_its_cell": 12, "that_cell's_r²SCAN+rVV10_edges_A": [5.269, 5.059, 5.081], "angles_deg": [90.0, 90.0, 90.0], "gaps_eV": {"r²SCAN+rVV10": 4.39, "PBEsol": 3.83, "LDA": 3.79, "RPBE": 3.93, "TASK": 5.1, "HSE06": 5.53}, "the_polar_phase's_r²SCAN+rVV10_polarisation_across_the_film_uC_per_cm2": 54.3, "its_PBEsol_optical_permittivity": 5.43}, "the_electrodes": {"crystal": "bcc W", "face": "W(110)", "r²SCAN+rVV10_bulk_a_b_c_A": [3.153, 3.153, 3.153], "principal_strains_to_fit_the_film_percent": [2.6, 0.8], "atomic_planes": 5, "atoms_in_its_first_plane": {"W": 11}}, "on_switching": {"about": "Each polarity has its own lowest interfaces, so these include any change in their bonding or registry, which a real electrode may not follow. The effective screening length is ε₀ times the barrier's change over the displacement field's, and is negative where that bonding outweighs the imperfect screening.", "the_bottom_electrode": {"electron_barrier_with_the_polarisation_pointing_away_less_towards_it_eV": {"r²SCAN+rVV10": -0.31, "PBEsol": -0.28, "LDA": -0.27, "RPBE": -0.3, "TASK": -0.34, "the_methods_agree_in_sign": "yes", "PBEsol_on_a_finer_k-mesh": -0.31}, "r²SCAN+rVV10_effective_screening_length_A": -0.023}, "the_top_electrode": {"electron_barrier_with_the_polarisation_pointing_away_less_towards_it_eV": {"r²SCAN+rVV10": -0.44, "PBEsol": -0.42, "LDA": -0.42, "RPBE": -0.43, "TASK": -0.48, "the_methods_agree_in_sign": "yes", "PBEsol_on_a_finer_k-mesh": -0.42}, "r²SCAN+rVV10_effective_screening_length_A": -0.033}, "built-in_voltage_as_the_top's_electron_barrier_less_the_bottom's_interpolated_to_no_displacement_field_V": {"r²SCAN+rVV10": -0.2, "PBEsol": -0.17, "LDA": -0.17, "RPBE": -0.18, "TASK": -0.22, "the_methods_agree_in_sign": "yes"}, "mean_of_the_two_electron_barriers_upwards_less_downwards_eV": {"r²SCAN+rVV10": 0.06, "PBEsol": 0.07, "LDA": 0.07, "RPBE": 0.07, "TASK": 0.07, "the_methods_agree_in_sign": "yes"}, "energy_polarised_upwards_less_downwards_J_per_m2": {"r²SCAN+rVV10": -0.08, "PBEsol": -0.07, "LDA": -0.08, "RPBE": -0.02, "the_methods_agree_in_sign": "too close to tell", "PBEsol_on_a_finer_k-mesh": -0.08}, "r²SCAN+rVV10_voltage_on_the_top_electrode_that_would_make_both_equally_stable_to_first_order_V": 0.07}, "what_the_change_does": {"about": "These are against the same capacitor with no change. The changed face was searched afresh, so they include any change in its reconstruction or registry, which can outweigh a small change's own effect. The F comes from F₂ at 0 K, with no zero-point energy or correction of the molecule's binding.", "without_the_change": "It stays polar, with 105% of the bulk's polarisation across its middle.", "polarised_upwards": {"outcome": "It stays polar, with 102% of the bulk's polarisation across its middle.", "shift_of_the_top's_electron_barrier_eV": {"r²SCAN+rVV10": -0.19, "PBEsol": -0.16, "LDA": -0.15, "RPBE": -0.17, "TASK": -0.21, "the_methods_agree_in_sign": "yes"}, "energy_of_the_change_eV_for_each_atom_added": {"r²SCAN+rVV10": -4.27, "PBEsol": -3.79, "LDA": -4.2, "RPBE": -3.41, "the_methods_agree_in_sign": "yes", "PBEsol_on_a_finer_k-mesh": -3.77}}, "polarised_downwards": {"outcome": "It stays polar, with 111% of the bulk's polarisation across its middle.", "shift_of_the_top's_electron_barrier_eV": {"r²SCAN+rVV10": -0.28, "PBEsol": -0.26, "LDA": -0.25, "RPBE": -0.27, "TASK": -0.32, "the_methods_agree_in_sign": "yes"}, "energy_of_the_change_eV_for_each_atom_added": {"r²SCAN+rVV10": -4.14, "PBEsol": -3.68, "LDA": -4.06, "RPBE": -3.38, "the_methods_agree_in_sign": "yes", "PBEsol_on_a_finer_k-mesh": -3.64}}}, "polarised_upwards": {"outcome": "It stays polar, with 102% of the bulk's polarisation across its middle.", "between_the_outermost_cation_planes_A": 17.73, "barriers_at_the_bottom_and_top_eV": {"HSE06's edges on r²SCAN+rVV10's line-up": {"for_electrons": [1.99, 2.15], "for_holes": [3.56, 3.4]}, "r²SCAN+rVV10": {"for_electrons": [1.58, 1.74], "for_holes": [2.83, 2.67]}, "PBEsol": {"for_electrons": [1.32, 1.48], "for_holes": [2.52, 2.36]}, "LDA": {"for_electrons": [1.28, 1.44], "for_holes": [2.52, 2.37]}, "RPBE": {"for_electrons": [1.37, 1.54], "for_holes": [2.57, 2.4]}, "TASK": {"for_electrons": [1.89, 2.05], "for_holes": [3.23, 3.06]}, "PBEsol_on_a_finer_k-mesh": {"for_electrons": [1.31, 1.49], "for_holes": [2.53, 2.36]}}, "upward_field_in_the_film_MV_per_cm": {"r²SCAN+rVV10": 0.9, "PBEsol": 0.9, "LDA": 0.9, "RPBE": 0.9, "TASK": 1.0}, "r²SCAN+rVV10_in_the_middle": {"upward_polarisation_of_its_structure_at_no_field_uC_per_cm2": 55.4, "upward_displacement_field_uC_per_cm2": 55.8, "strain_across_the_film_percent": -0.2}, "r²SCAN+rVV10_cation_planes_from_the_bottom": {"height_A": [0.0, 2.51, 5.06, 7.6, 10.14, 12.68, 15.2, 17.73], "cations'_offset_above_their_layer's_anions_A": [null, 0.27, 0.29, 0.3, 0.3, 0.3, 0.3, null], "that_offset_in_the_bulk_A": [0.29, 0.29, 0.29, 0.29, 0.29, 0.29, 0.29, 0.29], "states_at_the_Fermi_level_per_eV_and_cation": [0.093, 0.0058, 0.00027, 2.2e-05, 4e-05, 0.00052, 0.0069, 0.16], "cations'_mean_Bader_charge_e": [2.46, 2.68, 2.68, 2.68, 2.68, 2.68, 2.68, 2.44]}, "r²SCAN+rVV10_interfaces": {"bottom": {"outermost_cations_to_the_electrode's_first_plane_A": 2.79, "that_plane's_buckling_A": 0.24, "outermost_non-metals'_heights_beyond_those_cations_A": {"O": [1.18, 1.19, 1.23, 1.26, 1.38, 1.41]}, "contacts_from_the_film_to_the_electrode": [{"pair": "O–W", "per_nm2": 17.5, "shortest_and_mean_A": [2.04, 2.16]}, {"pair": "Zr–W", "per_nm2": 28.8, "shortest_and_mean_A": [2.98, 3.46]}], "Bader_charge_of_the_electrode's_nearer_half_e_per_nm2": 3.11, "outermost_non-metals'_mean_Bader_charges_e": {"O": -1.26}, "search": "PET-MAD relaxed 192 structures, and DFT tried 4. In J/m² over the chosen one they had 0.00, 0.00, 0.13, 0.08 in r²SCAN+rVV10, roughly, and 0.00, 0.00, 0.08, 0.11 on PET-MAD."}, "top": {"outermost_cations_to_the_electrode's_first_plane_A": 2.77, "that_plane's_buckling_A": 0.43, "outermost_non-metals'_heights_beyond_those_cations_A": {"F": [-0.15, 0.27, 0.59], "O": [0.41, 0.52, 0.67, 0.94, 1.2, 1.33]}, "contacts_from_the_film_to_the_electrode": [{"pair": "O–W", "per_nm2": 10.0, "shortest_and_mean_A": [1.97, 2.11]}, {"pair": "F–W", "per_nm2": 2.5, "shortest_and_mean_A": [2.32, 2.42]}, {"pair": "Zr–W", "per_nm2": 30.0, "shortest_and_mean_A": [2.86, 3.47]}], "Bader_charge_of_the_electrode's_nearer_half_e_per_nm2": 1.8, "outermost_non-metals'_mean_Bader_charges_e": {"F": -0.81, "O": -1.26}, "search": "PET-MAD relaxed 192 structures, and DFT tried 4. In J/m² over the chosen one they had 0.00, 0.03, 0.03, 0.00 in r²SCAN+rVV10, roughly, and 0.00, 0.01, 0.02, 0.02 on PET-MAD."}}, "r²SCAN+rVV10_structure": {"formula": "O96Zr48F3W55", "cell_A": [[5.269, 0.0, 0.0], [0.0, 15.177, 0.0], [1.634, 5.085, 32.037]], "only_these_atoms_are_printed": "those from 0.7 Å inside the outermost cations' planes to 3.7 Å outside", "atoms_x_y_z_A": "W 3.24 8.29 -2.93; W 0.44 9.81 -2.89; W 3.70 5.73 -2.84; W 4.44 0.20 -2.84; W 1.36 4.42 -2.80; W 2.11 14.00 -2.78; W 1.52 1.55 -2.77; W 0.78 7.02 -2.75; W 4.09 2.78 -2.73; W 2.88 11.01 -2.70; W 5.13 12.34 -2.69; O 0.65 3.10 -1.41; O 3.25 4.21 -1.38; O 3.56 14.32 -1.26; O 0.59 8.55 -1.23; O 3.16 9.43 -1.19; O 0.82 13.44 -1.18; Zr 5.01 5.05 -0.04; Zr 2.35 7.75 -0.03; Zr 2.42 2.57 -0.01; Zr 2.49 12.72 0.00; Zr 4.99 10.08 0.03; Zr 5.13 15.07 0.04; O 3.35 6.06 0.67; F 2.06 1.80 17.59; Zr 2.76 4.95 17.62; Zr 0.14 2.72 17.66; Zr 2.63 10.08 17.68; Zr 0.00 7.73 17.72; Zr 0.24 12.79 17.84; Zr 2.88 15.02 17.87; F 4.84 10.75 18.01; O 2.14 11.99 18.15; O 4.44 1.06 18.25; F 0.97 5.95 18.32; O 3.56 6.68 18.40; O 4.22 4.04 18.68; O 1.47 8.74 18.93; O 1.53 3.74 19.07; W 2.34 12.20 20.24; W 4.38 1.05 20.38; W 3.50 6.68 20.45; W 4.71 13.52 20.49; W 5.16 10.84 20.52; W 2.86 9.38 20.54; W 1.04 5.28 20.54; W 1.85 14.90 20.55; W 1.50 2.36 20.59; W 3.92 3.85 20.61; W 0.54 7.96 20.67"}}, "polarised_downwards": {"outcome": "It stays polar, with 111% of the bulk's polarisation across its middle.", "between_the_outermost_cation_planes_A": 17.69, "barriers_at_the_bottom_and_top_eV": {"HSE06's edges on r²SCAN+rVV10's line-up": {"for_electrons": [2.3, 1.71], "for_holes": [3.25, 3.84]}, "r²SCAN+rVV10": {"for_electrons": [1.89, 1.3], "for_holes": [2.52, 3.11]}, "PBEsol": {"for_electrons": [1.61, 1.06], "for_holes": [2.24, 2.78]}, "LDA": {"for_electrons": [1.55, 1.02], "for_holes": [2.26, 2.79]}, "RPBE": {"for_electrons": [1.67, 1.11], "for_holes": [2.28, 2.84]}, "TASK": {"for_electrons": [2.23, 1.57], "for_holes": [2.9, 3.55]}, "PBEsol_on_a_finer_k-mesh": {"for_electrons": [1.62, 1.07], "for_holes": [2.23, 2.78]}}, "upward_field_in_the_film_MV_per_cm": {"r²SCAN+rVV10": -3.3, "PBEsol": -3.1, "LDA": -3.0, "RPBE": -3.2, "TASK": -3.7}, "r²SCAN+rVV10_in_the_middle": {"upward_polarisation_of_its_structure_at_no_field_uC_per_cm2": -60.3, "upward_displacement_field_uC_per_cm2": -61.9, "strain_across_the_film_percent": -0.3}, "r²SCAN+rVV10_cation_planes_from_the_bottom": {"height_A": [0.0, 2.5, 5.02, 7.55, 10.08, 12.62, 15.16, 17.69], "cations'_offset_above_their_layer's_anions_A": [null, -0.33, -0.33, -0.32, -0.32, -0.32, -0.3, null], "that_offset_in_the_bulk_A": [-0.29, -0.29, -0.29, -0.29, -0.29, -0.29, -0.29, -0.29], "states_at_the_Fermi_level_per_eV_and_cation": [0.19, 0.0076, 0.00054, 4.9e-05, 1.7e-05, 0.00016, 0.0031, 0.049], "cations'_mean_Bader_charge_e": [2.27, 2.67, 2.68, 2.68, 2.68, 2.68, 2.68, 2.59]}, "r²SCAN+rVV10_interfaces": {"bottom": {"outermost_cations_to_the_electrode's_first_plane_A": 2.55, "that_plane's_buckling_A": 0.34, "outermost_non-metals'_heights_beyond_those_cations_A": {"O": [0.3, 0.34, 0.41, 0.46, 0.52, 0.92]}, "contacts_from_the_film_to_the_electrode": [{"pair": "O–W", "per_nm2": 8.8, "shortest_and_mean_A": [2.0, 2.09]}, {"pair": "Zr–W", "per_nm2": 28.8, "shortest_and_mean_A": [2.83, 3.25]}], "Bader_charge_of_the_electrode's_nearer_half_e_per_nm2": 0.02, "outermost_non-metals'_mean_Bader_charges_e": {"O": -1.27}, "search": "PET-MAD relaxed 192 structures, and DFT tried 4. In J/m² over the chosen one they had 0.00, 0.00, 0.11, 0.10 in r²SCAN+rVV10, roughly, and 0.00, 0.08, 0.10, 0.11 on PET-MAD."}, "top": {"outermost_cations_to_the_electrode's_first_plane_A": 3.1, "that_plane's_buckling_A": 0.27, "outermost_non-metals'_heights_beyond_those_cations_A": {"F": [1.13, 1.15, 1.19], "O": [1.16, 1.32, 1.41, 1.74, 1.8, 1.81]}, "contacts_from_the_film_to_the_electrode": [{"pair": "O–W", "per_nm2": 17.5, "shortest_and_mean_A": [1.98, 2.16]}, {"pair": "F–W", "per_nm2": 5.0, "shortest_and_mean_A": [2.3, 2.34]}, {"pair": "Zr–W", "per_nm2": 23.8, "shortest_and_mean_A": [3.16, 3.61]}], "Bader_charge_of_the_electrode's_nearer_half_e_per_nm2": 5.21, "outermost_non-metals'_mean_Bader_charges_e": {"F": -0.8, "O": -1.25}, "search": "PET-MAD relaxed 192 structures, and DFT tried 4. In J/m² over the chosen one they had 0.05, 0.00, 0.10, 0.17 in r²SCAN+rVV10, roughly, and -0.03, 0.00, 0.03, 0.05 on PET-MAD."}}, "r²SCAN+rVV10_structure": {"formula": "O96Zr48F3W55", "cell_A": [[5.269, 0.0, 0.0], [0.0, 15.177, 0.0], [-0.465, 1.47, 32.075]], "only_these_atoms_are_printed": "those from 0.7 Å inside the outermost cations' planes to 3.7 Å outside", "atoms_x_y_z_A": "W 5.03 12.04 -2.73; W 2.68 10.69 -2.71; W 0.82 6.54 -2.59; W 1.62 1.02 -2.59; W 3.74 5.18 -2.58; W 1.19 3.77 -2.57; W 3.95 2.39 -2.56; W 2.07 13.39 -2.47; W 4.56 14.85 -2.42; W 0.37 9.38 -2.41; W 3.14 7.88 -2.39; O 3.77 3.77 -0.92; O 1.11 3.89 -0.52; O 1.95 13.38 -0.46; O 4.54 14.55 -0.41; O 0.51 9.37 -0.34; O 3.15 8.12 -0.30; Zr 2.46 5.30 -0.06; Zr 5.19 2.37 -0.03; Zr 5.12 7.47 0.00; Zr 2.58 0.08 0.02; Zr 5.26 12.68 0.03; Zr 2.51 10.03 0.04; O 1.95 9.17 17.02; O 1.82 4.07 17.02; Zr 2.88 12.67 17.57; Zr 0.15 0.18 17.68; Zr 0.12 5.10 17.68; Zr 2.77 2.36 17.69; Zr 0.25 10.11 17.72; Zr 2.91 7.57 17.78; F 4.82 11.82 18.82; F 2.08 11.15 18.84; O 4.20 1.31 18.85; F 1.91 5.89 18.88; O 1.56 1.14 19.01; O 4.51 6.71 19.10; O 4.30 9.40 19.43; O 0.06 3.95 19.49; O 2.93 13.54 19.50; W 0.24 8.04 20.65; W 1.64 14.93 20.66; W 1.37 2.49 20.68; W 2.60 9.24 20.72; W 3.15 6.56 20.76; W 4.62 13.63 20.81; W 4.14 1.10 20.81; W 3.66 3.77 20.83; W 5.01 10.78 20.87; W 2.16 12.16 20.90; W 0.84 5.24 20.92"}}, "run_times": ["r²SCAN+rVV10 relaxation of the film's bulk crystal in VASP (12 atoms): 608 s on 32 vCPUs (AMD EPYC).", "r²SCAN+rVV10, PBEsol, LDA, RPBE, TASK band edges of the film's bulk crystal in VASP (12 atoms): 92 s on 32 vCPUs (AMD EPYC).", "HSE06 band edges of the film's bulk crystal in VASP (12 atoms): 2,387 s on 32 vCPUs (AMD EPYC).", "r²SCAN+rVV10 Berry phases and PBEsol optical permittivity of the film's bulk crystal in VASP (12 atoms): 736 s on 32 vCPUs (AMD EPYC).", "r²SCAN+rVV10 relaxation of an electrode's bulk crystal in VASP (2 atoms): 181 s on 16 vCPUs (AMD EPYC).", "r²SCAN+rVV10 relaxation and single points of a molecule in VASP (2 atoms): 257 s on 16 vCPUs (AMD EPYC).", "search for an interface's structure with the learned potential PET-MAD, 4 runs (127 to 130 atoms): 561 to 892 s each on 32 vCPUs (AMD EPYC, Intel Xeon).", "first relaxation of a capacitor with the learned potential PET-MAD, 18 runs (163 to 202 atoms): 16 to 22 s each on 8 vCPUs (AMD EPYC, Intel Xeon).", "r²SCAN+rVV10 relaxation of a capacitor in VASP, with steps from PET-MAD, 18 runs (163 to 202 atoms): 1,475 to 4,652 s each on 32 vCPUs (AMD EPYC, Intel Xeon).", "r²SCAN+rVV10 single point of a capacitor in VASP, with Bader charges by critic2, 3 runs (199 to 202 atoms): 1,422 to 1,845 s each on 32 vCPUs (AMD EPYC).", "PBEsol, LDA, RPBE single points of a capacitor in VASP, 3 runs (199 to 202 atoms): 1,199 to 1,298 s each on 32 vCPUs (AMD EPYC, Intel Xeon).", "PBEsol single point of a capacitor in VASP, 3 runs (199 to 202 atoms): 1,038 to 1,374 s each on 32 vCPUs (AMD EPYC, Intel Xeon).", "r²SCAN+rVV10 single point of a capacitor with spin in VASP, 3 runs (199 to 202 atoms): 2,866 to 3,133 s each on 32 vCPUs (AMD EPYC, Intel Xeon).", "TASK single point of a capacitor in VASP, 3 runs (199 to 202 atoms): 1,390 to 1,784 s each on 32 vCPUs (AMD EPYC).", "r²SCAN+rVV10 band edges and Berry phase of a crystal that repeats the film's middle in VASP, 3 runs (12 atoms): 81 to 112 s each on 32 vCPUs (AMD EPYC, Intel Xeon)."]}